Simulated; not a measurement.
{"material": "amorphous Ga₀.₆Ta₀.₄O₁.₉ on monolayer MoSe₂", "family": "amorphous insulators on monolayer channels", "design": {"channel": "MoSe2", "host": "Ga", "guest": "Ta", "share": 0.4, "nitrogen": 0}, "what": "one cell of amorphous Ga₀.₆Ta₀.₄O₁.₉", "formula": "Ga23Ta15O72", "method": "Quenched from the melt with the learned potential PET-MAD, which also gave the vibrations, and relaxed with its cell in r²SCAN (our DFT code). The gap with vibrations is from one snapshot, so its difference from the gap at rest is noisy. A gap is at Γ. It passes over one filled level for every 20 anions, and up to as many empty ones that are spread over fewer than ten atoms. The optical permittivity is from r²SCAN in VASP.", "check_against_measurements": {"summary": "This method failed its check, against 20 barriers for holes by photoemission on MoS₂ and WS₂ of one or more layers. A change of insulator was 1.31 eV off (root mean square), where 0.5 was allowed and predicting no change gives 1.28. The values were 1.0 eV off, and the worst, one each of TiO₂ and ZnO, 2.5 eV. Three changes of channel on silica were 0.95 eV off, against 0.57. Six conduction edges by internal photoemission were from 0.4 eV too low to 1.4 eV too high. These figures are from before hydrogen was tethered to the anions in the melt. The channel's gap, which the barrier for electrons subtracts, is unchecked, as are the density, the permittivity and the bonds.", "properties": {}}, "caveats": ["By our own rule, a cell is partly crystallised if its cations' strongest Bragg peak is over half a perfect crystal's. Glassy ones have 0.15 to 0.4 of it, and some lie between.", "The hybrid's gaps of these glasses can miss those of real films by about 2 eV either way. Silica's is 9.9 eV against a measured 8.9 (Afanas'ev and Stesmans, 2000)."], "quench_ps": 13.8, "partly_crystallised": false, "density_g_cm3": 5.939, "optical_permittivity_zz": 3.5, "gap_ev": {"r2scan": 3.777, "hse06": 4.889, "dielectric_dependent_pbe0": 5.99, "dielectric_dependent_pbe0_with_vibrations": 5.991}, "cations": {"Ga": {"anions_around": 4.261, "median_bond_angstrom": 1.87}, "Ta": {"anions_around": 5.667, "median_bond_angstrom": 1.971}}, "largest_force_left_ev_angstrom": 0.044, "structure_from_learned_potential": {"lattice_angstrom": [[11.554, 0.0, 0.0], [0.0, 11.554, 0.0], [0.0, 0.0, 11.554]], "sites_fractional": [["O", 0.6617, 0.6673, 0.6983], ["O", 0.9112, 0.9373, 0.4663], ["O", 0.8903, 0.1779, 0.3436], ["O", 0.0921, 0.8647, 0.6799], ["O", 0.8883, 0.7587, 0.3027], ["Ga", 0.1341, 0.6935, 0.7098], ["O", 0.0739, 0.7862, 0.4583], ["O", 0.6488, 0.8896, 0.8392], ["O", 0.6681, 0.4228, 0.6492], ["Ta", 0.3039, 0.0775, 0.4772], ["O", 0.8307, 0.4919, 0.4824], ["Ga", 0.0102, 0.1974, 0.7141], ["O", 0.8225, 0.9155, 0.0277], ["O", 0.3846, 0.296, 0.7061], ["Ga", 0.244, 0.2302, 0.7453], ["O", 0.3971, 0.0071, 0.3481], ["Ga", 0.4755, 0.1768, 0.6737], ["Ta", 0.7247, 0.3757, 0.1888], ["Ga", 0.1828, 0.3301, 0.5114], ["Ga", 0.9139, 0.9019, 0.1541], ["Ga", 0.1929, 0.4582, 0.9112], ["O", 0.0036, 0.0736, 0.6193], ["O", 0.1204, 0.0569, 0.4056], ["Ga", 0.1432, 0.9684, 0.7936], ["O", 0.2723, 0.2287, 0.4306], ["O", 0.0445, 0.3468, 0.4371], ["O", 0.4856, 0.0889, 0.8066], ["O", 0.4283, 0.8129, 0.2085], ["O", 0.1175, 0.1254, 0.816], ["O", 0.3021, 0.3475, 0.1323], ["O", 0.2114, 0.5694, 0.7968], ["Ga", 0.7561, 0.1039, 0.2791], ["O", 0.1227, 0.304, 0.6604], ["O", 0.16, 0.609, 0.2188], ["O", 0.0176, 0.5867, 0.398], ["O", 0.2409, 0.9236, 0.5168], ["Ta", 0.8892, 0.3359, 0.4194], ["Ta", 0.6827, 0.8254, 0.6873], ["Ta", 0.7883, 0.8445, 0.4043], ["O", 0.6709, 0.288, 0.8458], ["O", 0.2254, 0.3048, 0.8925], ["O", 0.2584, 0.1086, 0.6318], ["O", 0.6254, 0.8299, 0.3592], ["O", 0.4554, 0.2675, 0.9932], ["O", 0.6948, 0.1034, 0.9629], ["Ta", 0.0549, 0.709, 0.2999], ["O", 0.4929, 0.9494, 0.9778], ["Ga", 0.922, 0.6193, 0.5213], ["O", 0.5659, 0.3949, 0.1553], ["O", 0.6351, 0.177, 0.6297], ["O", 0.5172, 0.8729, 0.6754], ["O", 0.4315, 0.7439, 0.8631], ["O", 0.897, 0.3945, 0.2377], ["Ta", 0.0582, 0.953, 0.5307], ["Ga", 0.2425, 0.7762, 0.4652], ["O", 0.4607, 0.0816, 0.5448], ["Ta", 0.4232, 0.4332, 0.0843], ["Ga", 0.8056, 0.2267, 0.9317], ["Ga", 0.0797, 0.0797, 0.0198], ["O", 0.2938, 0.9306, 0.808], ["O", 0.6298, 0.0689, 0.3669], ["O", 0.8746, 0.2408, 0.7826], ["Ga", 0.5969, 0.5296, 0.7431], ["Ta", 0.2998, 0.7035, 0.1906], ["O", 0.3529, 0.5021, 0.9483], ["Ta", 0.4491, 0.903, 0.826], ["O", 0.7027, 0.928, 0.5518], ["O", 0.8129, 0.9572, 0.2658], ["O", 0.9638, 0.198, 0.0043], ["Ta", 0.5201, 0.9257, 0.2783], ["Ga", 0.1018, 0.792, 0.998], ["O", 0.2773, 0.4573, 0.5097], ["O", 0.8305, 0.6311, 0.9042], ["Ga", 0.7406, 0.2807, 0.6927], ["O", 0.8391, 0.2751, 0.5574], ["O", 0.2596, 0.687, 0.6064], ["O", 0.0193, 0.0238, 0.1646], ["Ga", 0.6721, 0.4638, 0.4908], ["Ga", 0.3649, 0.611, 0.8276], ["Ta", 0.7013, 0.6196, 0.9962], ["Ga", 0.2999, 0.2282, 0.0161], ["Ga", 0.6193, 0.0611, 0.522], ["Ga", 0.562, 0.1866, 0.9079], ["O", 0.3996, 0.5705, 0.1696], ["O", 0.8015, 0.7251, 0.5146], ["O", 0.7083, 0.3679, 0.3583], ["O", 0.0735, 0.4445, 0.0165], ["Ga", 0.9147, 0.7115, 0.7966], ["O", 0.8218, 0.3554, 0.0351], ["O", 0.0776, 0.2528, 0.1987], ["Ta", 0.3819, 0.5698, 0.5335], ["O", 0.2308, 0.0993, 0.0516], ["O", 0.0602, 0.7207, 0.8621], ["O", 0.7338, 0.5428, 0.1327], ["O", 0.6483, 0.7631, 0.0377], ["Ga", 0.0379, 0.1246, 0.2875], ["O", 0.2475, 0.7474, 0.0467], ["O", 0.7243, 0.2147, 0.1741], ["O", 0.4433, 0.556, 0.6971], ["O", 0.0154, 0.7771, 0.1325], ["Ta", 0.9848, 0.3389, 0.1006], ["O", 0.5938, 0.5357, 0.9043], ["O", 0.9865, 0.6325, 0.6676], ["Ta", 0.6628, 0.9368, 0.0018], ["O", 0.3575, 0.6776, 0.4099], ["O", 0.2057, 0.8015, 0.2959], ["O", 0.8384, 0.8323, 0.7377], ["O", 0.0757, 0.9389, 0.9402], ["O", 0.6088, 0.9844, 0.1575], ["O", 0.5283, 0.523, 0.4784]]}, "structure_after_r2scan": {"lattice_angstrom": [[11.518, 0.079, 0.228], [0.079, 11.656, 0.05], [0.228, 0.05, 11.397]], "sites_fractional": [["O", 0.6681, 0.6596, 0.7285], ["O", 0.9185, 0.9342, 0.4581], ["O", 0.8922, 0.1802, 0.3446], ["O", 0.0963, 0.8679, 0.6786], ["O", 0.8868, 0.7471, 0.3166], ["Ga", 0.1313, 0.6987, 0.7081], ["O", 0.0778, 0.7849, 0.4623], ["O", 0.6521, 0.8995, 0.8289], ["O", 0.662, 0.4215, 0.653], ["Ta", 0.3063, 0.0781, 0.4775], ["O", 0.828, 0.4952, 0.4809], ["Ga", 0.0035, 0.1944, 0.7109], ["O", 0.8275, 0.9147, 0.0216], ["O", 0.3742, 0.2914, 0.6988], ["Ga", 0.2347, 0.2286, 0.7456], ["O", 0.4006, 0.0127, 0.3446], ["Ga", 0.4734, 0.1764, 0.6759], ["Ta", 0.7177, 0.3742, 0.1923], ["Ga", 0.182, 0.3344, 0.5097], ["Ga", 0.9194, 0.9111, 0.1455], ["Ga", 0.1887, 0.4611, 0.9062], ["O", 0.9939, 0.0699, 0.6203], ["O", 0.1222, 0.064, 0.4032], ["Ga", 0.1534, 0.9728, 0.7845], ["O", 0.2781, 0.2304, 0.4363], ["O", 0.0472, 0.3478, 0.431], ["O", 0.4844, 0.0866, 0.8084], ["O", 0.4352, 0.8127, 0.2104], ["O", 0.1089, 0.1255, 0.8197], ["O", 0.3013, 0.3597, 0.13], ["O", 0.2078, 0.5724, 0.7903], ["Ga", 0.7615, 0.1048, 0.2818], ["O", 0.1156, 0.302, 0.6592], ["O", 0.1684, 0.6108, 0.221], ["O", 0.022, 0.5876, 0.4061], ["O", 0.2421, 0.9248, 0.5066], ["Ta", 0.8914, 0.3394, 0.417], ["Ta", 0.6946, 0.8119, 0.6827], ["Ta", 0.7897, 0.8465, 0.4053], ["O", 0.6644, 0.2884, 0.8484], ["O", 0.2169, 0.3069, 0.8924], ["O", 0.2443, 0.0989, 0.6365], ["O", 0.6278, 0.8303, 0.3617], ["O", 0.451, 0.2699, 0.9877], ["O", 0.6933, 0.1018, 0.9613], ["Ta", 0.0595, 0.7088, 0.3037], ["O", 0.4963, 0.9398, 0.9805], ["Ga", 0.916, 0.6202, 0.5269], ["O", 0.5616, 0.3851, 0.1544], ["O", 0.6326, 0.1794, 0.6263], ["O", 0.5275, 0.8556, 0.6724], ["O", 0.4333, 0.7412, 0.867], ["O", 0.8922, 0.3967, 0.237], ["Ta", 0.0596, 0.955, 0.5277], ["Ga", 0.2458, 0.7774, 0.4598], ["O", 0.4583, 0.0755, 0.5513], ["Ta", 0.4276, 0.4352, 0.0722], ["Ga", 0.7998, 0.2291, 0.9361], ["Ga", 0.0814, 0.0868, 0.0057], ["O", 0.302, 0.9285, 0.8032], ["O", 0.6312, 0.0666, 0.3682], ["O", 0.8685, 0.2391, 0.7833], ["Ga", 0.591, 0.525, 0.7546], ["Ta", 0.3082, 0.7046, 0.1872], ["O", 0.3445, 0.5026, 0.9412], ["Ta", 0.4565, 0.8973, 0.8256], ["O", 0.7117, 0.9312, 0.5534], ["O", 0.8161, 0.9557, 0.2651], ["O", 0.9581, 0.2022, 0.0028], ["Ta", 0.5246, 0.9251, 0.2774], ["Ga", 0.1082, 0.796, 0.9982], ["O", 0.2763, 0.459, 0.5147], ["O", 0.833, 0.6113, 0.913], ["Ga", 0.7364, 0.2792, 0.6938], ["O", 0.841, 0.2793, 0.5591], ["O", 0.2644, 0.6935, 0.6057], ["O", 0.0202, 0.0314, 0.1582], ["Ga", 0.6697, 0.4622, 0.4937], ["Ga", 0.3576, 0.6174, 0.8259], ["Ta", 0.6961, 0.6115, 0.001], ["Ga", 0.2942, 0.2377, 0.0196], ["Ga", 0.6195, 0.0576, 0.5261], ["Ga", 0.5596, 0.1811, 0.9086], ["O", 0.411, 0.5741, 0.1568], ["O", 0.7926, 0.7301, 0.5325], ["O", 0.7055, 0.3643, 0.3642], ["O", 0.0655, 0.4523, 0.0132], ["Ga", 0.9142, 0.7022, 0.8094], ["O", 0.8145, 0.3614, 0.0341], ["O", 0.0773, 0.2575, 0.1907], ["Ta", 0.3802, 0.5709, 0.5325], ["O", 0.2296, 0.1058, 0.0472], ["O", 0.0596, 0.722, 0.8672], ["O", 0.7215, 0.5433, 0.1446], ["O", 0.6547, 0.7608, 0.0286], ["Ga", 0.042, 0.1287, 0.2821], ["O", 0.2533, 0.7486, 0.0438], ["O", 0.7302, 0.2137, 0.1748], ["O", 0.4436, 0.5589, 0.6972], ["O", 0.0183, 0.783, 0.1386], ["Ta", 0.9802, 0.3421, 0.096], ["O", 0.5824, 0.5233, 0.9214], ["O", 0.9859, 0.6333, 0.6707], ["Ta", 0.6678, 0.9338, 0.993], ["O", 0.3559, 0.6719, 0.4005], ["O", 0.2082, 0.8036, 0.2914], ["O", 0.8414, 0.8242, 0.7493], ["O", 0.0851, 0.9404, 0.9378], ["O", 0.6149, 0.982, 0.1546], ["O", 0.529, 0.5264, 0.4754]]}, "run_times": ["r²SCAN and HSE06 on the channel in our DFT code, 2 runs (3 to 12 atoms): 10 to 58 s each on 16 vCPUs (AMD EPYC).", "melt, quench and vibrations of the glass with PET-MAD, 6 runs (110 atoms): 1,133 to 1,298 s each on 4 vCPUs (Intel Xeon).", "r²SCAN relaxation of the glass in our DFT code, 6 runs (110 atoms): 248 to 396 s each on 16 vCPUs (AMD EPYC, Intel Xeon).", "levels of the glass in our DFT code, once with HSE06 and twice with dielectric-dependent PBE0, 6 runs (110 atoms): 344 to 570 s each on 16 vCPUs (AMD EPYC).", "melt and quench of the film with PET-MAD, 16 runs (140 atoms): 1,173 to 3,253 s each on 4 vCPUs (AMD EPYC, Intel Xeon).", "relaxation of the sheet on the film with PET-MAD and D3, 16 runs (176 atoms): 311 to 1,115 s each on 4 vCPUs (AMD EPYC, Intel Xeon).", "r²SCAN+rVV10 relaxation of the stack in our DFT code, 16 runs (176 atoms): 82 to 268 s each on 16 vCPUs (AMD EPYC, Intel Xeon)."]}